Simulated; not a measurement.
{"conductor": "OsAl (CsCl type)", "fault": "Os-rich antiphase boundary on (1 1 1), with the vector 1/2[1 -1 1]", "series": ["Planar faults in OsAl (CsCl type)", "The transition-metal-rich antiphase boundary on (1 1 1), with the vector 1/2[1 -1 1], in CsCl type conductors"], "method_of_the_energies": "Plane-wave PAW DFT in our DFT code, at 0 K, without vibrations or spin–orbit coupling. The periodic cell has 46 atoms, and two faults about 20 Å apart, which an inversion makes alike. r²SCAN relaxed its atoms (to 0.015 eV/Å, on a coarser mesh, and without the program's test for saddles) and its third vector. The energies are single points on a mesh of 776 k-points in the whole zone, in 2 layers along the normal, with a Gaussian smearing of 0.15 eV extrapolated to none, and with the search for lower electronic states on. Those in PBEsol and RPBE are on r²SCAN's structures, scaled evenly to each method's own bulk volume. The plane waves fade out smoothly around 540 eV in r²SCAN, 450 eV in PBEsol and 450 eV in RPBE. The fault's energy is the excess over the perfect crystal, on the same k-points in the plane, so that much of their error cancels. This fault is off the crystal's composition, so its energy depends on the chemical potential of Al. It's given at that of elemental Al, the highest possible, at which the compound needn't be stable. It falls by 1.03 J/m² for each eV by which that potential is lower.", "method_of_the_resistance": "Landauer transmission at zero bias between two semi-infinite perfect crystals, from plane-wave PAW DFT in our DFT code, in r²SCAN, PBEsol, LAK (the meta-GGA of Lebeda, Aschebrock and Kümmel) and PBEsol+SOC (with spin–orbit coupling), all on one structure. The junction's potential comes from a slab of 58 atoms, with about 15 Å or more of each crystal, k-points that span 38 Å or more, a Gaussian smearing of 0.1 eV and no search for lower electronic states. The program then solved that slab again with Fermi–Dirac occupations at 300 K, on k-points that it chose for an error of 2% in the resistance (324 inequivalent ones in r²SCAN, where the table of runs counts the first run's). Each crystal's potential comes from a bulk run of its own. The plane waves fade out smoothly around 540 eV in r²SCAN, 330 eV in PBEsol, 570 eV in LAK and 330 eV in PBEsol+SOC. The conductance per area, G, is averaged over the electrons' energies at 300 K, with the atoms at rest, and is summed over 978 inequivalent k-points in r²SCAN, which the program refined. With G₁ and G₂ the perfect crystals' ballistic conductances, the specific resistance is 1/G − (1/G₁ + 1/G₂)/2, a formula that takes the arriving electrons' directions to be randomised. 1 fΩ m² is 10⁻¹⁵ Ω m². The junction is one fault of the periodic cell, cut midway to the next on each side, and not relaxed again.", "structure_found_by": "The crystal above a plane was moved by the vector, which has a part along the normal, so that atomic layers are missing or doubled there. The plane's place was chosen to leave it Os-rich. r²SCAN relaxed that from a shaken start, in its smallest repeat. So it's the sharp fault, with no search for a wider or rebuilt one.", "tests": "For four faults in Cu, Ru and NiAl, a cell about 1.5 times as long, on finer meshes, changed the energy by under 1% and the resistance by under 3%. On 15 ordered grain boundaries in 11 conductors, 25 Å of each crystal in the slab changed the resistance by at most 0.5%. As a second code, SIESTA with TBtrans repeated 21 of our smaller general boundaries and faults in PBEsol, on the same structures and by the same formula. Of those, 9 had guests, and all were drawn at random. Our DFT code's whole resistance differed from SIESTA's by a median 0.9%, and by at most 19%.", "lab_check": "We found no usable measurement of the resistance of a boundary or fault in such a compound. On elemental metals' clean boundaries this method missed its lab check, as in earlier studies, since real polycrystals resisted up to several times as much. These energies haven't been compared with measurements.", "geometry": {"r²SCAN_lattice_constants_A": [2.998, 2.998, 2.998], "further_slide_as_it_relaxed_A": 0.0, "Al_atoms_beyond_the_formula's_per_nm2": -6.4}, "energy_at_the_chemical_potential_of_elemental_Al_J_m2": {"r²SCAN": 1.715, "PBEsol": 1.572, "RPBE": 1.497}, "resistance": {"r²SCAN": {"specific_resistance_fOhm_m2": 3.59, "conductance_per_fOhm_m2": 0.2318, "perfect_crystal's_ballistic_conductance_per_fOhm_m2": 1.38, "percent_of_channels_reflected": 83.2, "program's_estimate_of_the_k_sum's_error_in_the_conductance_percent": 1.6}, "PBEsol": {"specific_resistance_fOhm_m2": 3.36, "conductance_per_fOhm_m2": 0.2454, "perfect_crystal's_ballistic_conductance_per_fOhm_m2": 1.4, "percent_of_channels_reflected": 82.4, "program's_estimate_of_the_k_sum's_error_in_the_conductance_percent": 1.6}, "LAK": {"specific_resistance_fOhm_m2": 3.76, "conductance_per_fOhm_m2": 0.2223, "perfect_crystal's_ballistic_conductance_per_fOhm_m2": 1.35, "percent_of_channels_reflected": 83.6, "program's_estimate_of_the_k_sum's_error_in_the_conductance_percent": 1.6}, "PBEsol+SOC": {"specific_resistance_fOhm_m2": 3.08, "conductance_per_fOhm_m2": 0.2575, "perfect_crystal's_ballistic_conductance_per_fOhm_m2": 1.24, "percent_of_channels_reflected": 79.2, "program's_estimate_of_the_k_sum's_error_in_the_conductance_percent": 1.8}}, "its_range_across_methods_as_percent_of_their_mean": 19.8, "resistivity_that_one_such_fault_across_a_line_every_10_nm_would_add_uOhm_cm": {"r²SCAN": 35.9, "PBEsol": 33.6, "LAK": 37.6, "PBEsol+SOC": 30.8}, "copper_by_the_same_methods": {"of": "the mean of six asymmetric high-angle grain boundaries", "specific_resistance_fOhm_m2": {"r²SCAN": 0.185, "PBEsol": 0.184, "LAK": 0.19}, "this_one's_over_that": {"r²SCAN": 19, "PBEsol": 18, "LAK": 20}}, "the_fault": {"about": "In r²SCAN, against the perfect crystal with as many atoms, so that the excess volume and the changes in pairs include the change of composition. An atom is disturbed if its dozen or so nearest neighbours lie, as a root mean square, over 0.26 Å from their places on either side, where one of the wrong element counts as missing.", "repeat's_area_A2": 15.6, "excess_volume_A3_per_A2": 0.19, "disturbed_atoms_per_nm2": 38.6, "thickness_of_their_layer_A": 4.3, "change_in_pairs_within_2.8_A_per_nm2": {"Al–Al": 0.0, "Al–Os": -38.6, "Os–Os": 32.1}, "shortest_distances_A": {"Al–Al": {"here": 2.87, "in_the_bulk": 3.0}, "Al–Os": {"here": 2.55, "in_the_bulk": 2.6}, "Os–Os": {"here": 2.63, "in_the_bulk": 3.0}}, "roomiest_hole's_distance_to_its_atoms_A": {"here": 1.74, "in_the_bulk": 1.68}}, "structure": {"repeat_in_the_plane_A": [[4.2392, 0.0, 0.0], [2.1196, 3.6713, 0.0]], "lower_crystal": {"fills_the_heights_below_A": -0.433, "vectors_A": [[-2.1196, -3.6713, 0.0], [2.1196, -3.6713, 0.0], [0.0, -2.4475, 1.7307]], "atoms_A": [["Al", 0.0, 0.0, 0.0], ["Os", 0.0, 0.0, 2.596]]}, "atoms_between_A": [["Al", 0.0, 0.0, 0.0], ["Os", 4.239, 2.449, 0.868], ["Al", 2.118, 1.227, 1.72], ["Os", -0.002, 0.004, 2.598], ["Al", 4.238, 2.453, 3.472], ["Os", 2.119, 1.23, 4.306], ["Al", -0.001, 0.007, 5.209], ["Os", 4.238, 2.455, 6.066], ["Al", 2.118, 1.232, 6.88], ["Os", 0.0, 0.009, 7.884], ["Al", 4.239, 2.456, 8.615], ["Os", 2.12, 1.233, 9.562], ["Os", 4.238, 0.008, 10.532], ["Al", 4.238, 2.455, 11.48], ["Os", 2.118, 1.231, 12.211], ["Al", -0.001, 0.007, 13.215], ["Os", 4.238, 2.453, 14.029], ["Al", 2.118, 1.228, 14.886], ["Os", -0.002, 0.003, 15.789], ["Al", 4.238, 2.45, 16.623], ["Os", 2.118, 1.225, 17.497], ["Al", -0.002, 0.0, 18.375], ["Os", 4.236, 2.446, 19.228], ["Al", 2.116, 1.221, 20.095]], "upper_crystal": {"fills_the_heights_above_A": 20.528, "vectors_A": [[-2.1196, -3.6713, 0.0], [2.1196, -3.6713, 0.0], [0.0, -2.4475, 1.7307]], "atoms_A": [["Al", 2.116, 1.221, 20.095], ["Os", 2.116, 1.221, 22.691]]}}, "run_times": ["r²SCAN relaxation of the bulk, in our DFT code (2 atoms): 8 s on one H100.", "r²SCAN relaxation of the faulted cell, in our DFT code (46 atoms): 75 s on 16 vCPUs (AMD EPYC).", "r²SCAN single points of the grains' perfect crystals, in our DFT code, 2 runs (2 atoms): 23 to 437 s each on 16 vCPUs (Intel Xeon).", "r²SCAN single point of the bicrystal, in our DFT code (46 atoms): 308 s on 32 vCPUs (AMD EPYC).", "PBEsol relaxation of the bulk, in our DFT code, 2 runs (1 to 2 atoms): 5 to 8 s each on 16 vCPUs (AMD EPYC, Intel Xeon).", "PBEsol single point of the bicrystal, in our DFT code (46 atoms): 236 s on 32 vCPUs (AMD EPYC).", "PBEsol single points of the grains' perfect crystals, in our DFT code (2 atoms): 84 s on 16 vCPUs (AMD EPYC 9755).", "RPBE relaxation of the bulk, in our DFT code, 2 runs (1 to 2 atoms): 6 to 9 s each on 16 vCPUs (AMD EPYC, Intel Xeon).", "RPBE single point of the bicrystal, in our DFT code (46 atoms): 376 s on 32 vCPUs (AMD EPYC 9755).", "RPBE single points of the grains' perfect crystals, in our DFT code (2 atoms): 189 s on 16 vCPUs (Intel Xeon).", "r²SCAN relaxation of the bulk, in our DFT code (1 atoms): 6 s on 16 vCPUs (AMD EPYC).", "r²SCAN single point of elemental Al, in our DFT code (1 atoms): 21 s on 16 vCPUs (Intel Xeon).", "PBEsol single point of elemental Al, in our DFT code (1 atoms): 6 s on 16 vCPUs (AMD EPYC).", "RPBE single point of elemental Al, in our DFT code (1 atoms): 6 s on 16 vCPUs (AMD EPYC).", "r²SCAN transmission in our DFT code (58 atoms): 1,545 s on 32 vCPUs (AMD EPYC 9755).", "PBEsol transmission in our DFT code (58 atoms): 1,160 s on 32 vCPUs (Intel Xeon).", "LAK transmission in our DFT code (58 atoms): 5,747 s on 32 vCPUs (Intel Xeon).", "PBEsol+SOC transmission in our DFT code (58 atoms): 3,227 s on 32 vCPUs (AMD EPYC)."]}